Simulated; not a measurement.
{"formula": "K3NaNp2Se6", "space_group": "C2/m", "property": "magnetic ordering temperature, exchange couplings and magnons", "method": {"name": "r²SCAN linear response, with a classical Monte Carlo", "program": "The DFT code and UppASD 6.0.2", "known_error": "Our tests had too few crystals with such spins to give its error."}, "notes": ["These values belong to the calculated collinear order, which may well not be the real one, and another order would have others.", "The spins are turned slightly, with all the electrons free to relax, and the energy is mapped on E = −Σ J e·e over pairs of unit vectors, so a positive J favours parallel spins.", "The response is on a k-mesh of 32 points, with 252 empty bands and a smearing of 0.05 eV.", "The Curie–Weiss temperature is much rougher than an ordering temperature, and can have the wrong sign where couplings compete.", "With the same couplings, quantum spins S would have mean-field and Curie–Weiss temperatures (S + 1)/S times as large as these classical ones.", "The remaining notes are on the crystal's structure and ground state.", "A partly filled 5f shell has several states in r²SCAN, and a calculation can end in one that is up to 0.1 eV per atom above the lowest, with another gap and another ranking of the magnetic orders.", "The ground state's moments on neptunium are the spins alone, without the orbital moments that spin–orbit coupling brings. The real moments on neptunium, and their order, may be quite different, or they may vanish.", "r²SCAN puts the filled 5f levels of neptunium too high and the empty ones too low, so the real gap may be much wider than r²SCAN's.", "With spin–orbit coupling a gap in r²SCAN+rVV10 is usually too narrow, so it needn't be nearer the real one than the gap without.", "r²SCAN+rVV10 can choose the wrong magnetic order, or give one to a crystal that really has none."], "caution": "Some of these results are doubtful; see the notes after them.", "values": {"neel_temperature_K": null}, "structure": {"cell": {"a": 7.355, "b": 12.734, "c": 7.889, "beta": 108.02}, "sites": [["K", "2a", 0, 0, 0], ["K", "4g", 0, 0.3424, 0], ["Na", "2d", 0, 0.5, 0.5], ["Np", "4h", 0, 0.1675, 0.5], ["Se", "4i", 0.2148, 0, 0.7053], ["Se", "8j", 0.2479, 0.3222, 0.7095]], "relaxed_in": "r²SCAN+rVV10", "starting_structure": "a calculated one from the Alexandria database"}, "ground_state": {"method": "r²SCAN+rVV10", "program": "dft", "energy_above_hull_meV_per_atom": 0, "magnetic_order": "antiferromagnetic"}, "notes_on_the_results": {"notes": ["Because of the f moments of Np, none of the figures below is given as a value.", "In this calculation it is an insulator. Its spins are Np 3.00 μB, with what they induce around them. Spin–orbit coupling is left out, and the functional describes the f moments of Np badly, so what follows may be far from the truth.", "The chief couplings in meV, each with the first atom's number of such neighbours and how their spins lie: Np–Np +2.61 (2 at 4.24 Å, half opposed), +2.32 (1 at 4.27 Å, opposed), +0.14 (6 at 7.35 Å, 67% opposed), −0.01 (8 at 9.92 Å, 62% opposed).", "All of one atom's couplings add up to: Np −2.61 meV. In such a sum each counts as positive where it favours this order. The model fades them out between 7 and 14 Å, and each sum is of the faded ones, though the chief couplings are given whole. In the model, parallel spins lie 5.5 meV per spin below this order, with the structure held.", "Cooled in UppASD, the model ends in another collinear order, 5.5 meV per spin below this order. In that state the Np–Np pairs at 4.24 Å that are opposed in this order have a mean cosine of +1.00, and the Np–Np pairs at 4.27 Å that are opposed in this order have a mean cosine of +1.00.", "In a classical Monte Carlo (UppASD) the cooled state orders at 16 K, against 33 K in mean field. That state isn't the collinear order that was calculated. Couplings from small turns may not hold so far from the calculated order, so they suggest only that turning some spins would lower it. In one direction its order has next to no stiffness, since its layers or chains are hardly coupled or since couplings cancel, and a lone layer or chain of such spins never quite orders. So the Monte Carlo's figure is only an estimate: the temperature at which the order spreads across the finite sample that was simulated, or across one of its layers. Whether and where the real crystal orders would depend on its anisotropy and on quantum fluctuations, which are left out. The Curie–Weiss temperature is +32 K for these classical spins.", "In our tests this response put near neighbours' couplings up to about 4 meV too far in favour of the order that it started from. With couplings as weak as these, that can decide whether the order is stable, and raise its temperature and its magnons' energies and speeds.", "The remaining notes are on the crystal's structure and ground state.", "The ground state's band edges weren't searched for again with spin–orbit coupling, so its gap with that may be too wide."]}, "run_times": {"this_property": ["r²SCAN single point (24 atoms, 24 k-points, spin-polarised, light settings): 4.4 min on 16 vCPUs (Intel Xeon).", "r²SCAN single point with exchange couplings (24 atoms, 32 k-points, spin-polarised): 25 min on 32 vCPUs (Intel Xeon).", "UppASD, classical Heisenberg Monte Carlo temperature scan with the model's ground state (4 spins and 120 couplings per cell, supercells of some thousands of spins): 30 s on 16 vCPUs (Intel Xeon).", "Together these used 15 vCPU-hours."]}}